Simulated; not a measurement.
{"title": "XeF₂ breaking its Xe–F bond, on bare β-Mo₂N(001)", "sort": "an etchant's dissociation", "process": "chemical etching, by neutral molecules or atoms in a vacuum, with no ions, light or solvent", "equation": "the surface + XeF₂(g) → F (on 1 Mo) + XeF (on 1 Mo by its Xe, 2.9 Å away, as an anion with a Bader charge of -0.5)", "notation": "A star marks an atom that is bound to the rest of the solid, a dot a dangling bond, and (g) one molecule or atom in the gas.", "surface": "bare β-Mo₂N(001).", "molecules": ["XeF₂, xenon difluoride"], "series": [{"series": "A molecule breaks one of its bonds on a bare surface (the surface: bare β-Mo₂N(001))", "what_changes": "the etchant", "here": "XeF₂"}, {"series": "A molecule breaks one of its bonds on a bare surface (the etchant: XeF₂)", "what_changes": "the surface and its site", "here": "bare β-Mo₂N(001)"}], "method": {"slab": "The slab was cut from the bulk crystal, with 4 atomic layers. The lowest 2 are held at the bulk's places. The best arrangements from annealing with the learned potential PET-MAD-S were at most 0.01 eV lower in DFT. For this record DFT relaxed all but the 48 held atoms of the slab's 96 (Mo₆₄N₃₂), in a periodic cell of 12.01 by 12.01 Å at 90° (1.44 nm²) that is 25 Å high.", "dft": "Plane-wave PAW DFT, with a cutoff of 570 eV (around which the plane waves fade out), a 3×3 mesh of k-points centred on Γ, Gaussian smearing of 0.2 eV and a dipole correction. Each gas is one molecule in a box, at the same cutoff. Structures were converged on r²SCAN+rVV10's own forces, to 0.03 eV/Å unless a doubt says otherwise, by our optimiser, in which a learned potential only chooses the next point. Each energy is then a single point with a search for lower electronic states, magnetic ones included. The values in rev-vdW-DF2 and RPBE are such single points on r²SCAN+rVV10's structures, and not those methods' own minima or saddles. RPBE has no dispersion term, so can put a state that dispersion binds, as it does a large adsorbed molecule, far too high.", "search": "Paths were searched with the potential PET-MAD (PET-MAD-S 1.6, learned from r²SCAN without spin), with D3(BJ) added. From 2 choices of reacting atoms it relaxed 80 poses with the bonds half made, tried to climb from 16 of them to saddles, and drove the bonds from 10 other starts, and found 10 paths, repeats included. One of the lowest paths was then tried in DFT. A lower path, or another reaction altogether, may exist. Any barrier between the gas and the path's start wasn't searched for in DFT. Beside those counts, a second search from 29 new starts, with another learned potential, offered DFT no further path. The lowest product was sought from poses of the whole gas, and then by 315 relaxations in another learned potential, with the fragments set down at random sites or as in like cases' products. DFT relaxed 4 of the forms that those searches gave. The times that are listed leave out those searches' runs on the potentials.", "zero_point_terms": "They are harmonic, from the vibrations of 7 atoms at and around the reacting bonds, with all the others held."}, "known_errors": ["This sort of step hasn't been checked against measurements. Where 17 saddles from the same search were set against experiments, mostly for small molecules on silicon and metals, r²SCAN+rVV10's energy from the gas was off by 0.38 eV on average (70% of their mean size), and too low in 16. In a related check of 14 measured bonds of H, O, Cl and I atoms to metals, r²SCAN+rVV10 overbound by a mean 12% (28% in the four with a halogen), where RPBE erred by 5%.", "In a random 44 steps with a whole barrier, a harder search from another seed moved that by a mean 0.04 eV (3%), and lowered no highest saddle by over 0.05 eV, but in two it found only a barrier 0.3 or 0.5 eV (5 or 48%) higher. Of eight with a partial or stray path, it lowered one by 1.05 eV (75% of those barriers' mean). Of 11 with no barrier, it gave a saddle in one. ", "Energies are electronic ones, extrapolated to no smearing, with no zero-point, thermal or entropy terms and no spin–orbit coupling. They hold for this slab and coverage, and the slab's size wasn't varied for this case."], "doubts": ["Some of these results are doubtful; see the notes after them."], "reacting_bonds": {"mechanism_searched": "One Xe–F bond parts. The halves were drawn towards open atoms of the surface, but are free to end anywhere, or to part further.", "site_and_mechanism": "with only F drawn to Mo", "bonds_to_break": ["F98–Xe97"], "pairs_that_the_search_drew_together": ["Mo89–F98"]}, "outcome": "No barrier was found along this path. DFT followed it downhill to the reacted state. It starts 0.30 eV below the reactants apart, with the gas's nearest atom 3.5 Å from one of the surface's. At another site the product's fragments didn't hold, but parted further as DFT relaxed them, for a reaction energy of -7.52 eV in r²SCAN+rVV10.", "values": [{"quantity": "barrier from the path's start to its end", "definition": "No saddle was found, in r²SCAN+rVV10. The other methods didn't test that.", "eV": {"r²SCAN+rVV10": 0.0}}, {"quantity": "reaction energy", "definition": "The energy of the path's end less that of the reactants apart. It's negative where the step releases energy. The product is the minimum in which this path ends, and may not be the lowest.", "eV": {"r²SCAN+rVV10": -4.04, "rev-vdW-DF2": -3.62, "RPBE": -3.08}, "agreement": "The slab's 2 methods with dispersion agree on the sign, and span 0.42 eV, or 10% of r²SCAN+rVV10's value. RPBE, without dispersion, has the same sign as r²SCAN+rVV10.", "zero_point_term_to_add_eV": {"r²SCAN+rVV10": 0.0}}], "notes": ["A separate search over sites and conformers found no product of this equation alone that lies more than 0.05 eV below this path's.", "In rev-vdW-DF2 the atoms' moments differ much from r²SCAN+rVV10's in the surface before the step and the path's end.", "In RPBE the atoms' moments differ much from r²SCAN+rVV10's in the surface before the step and the path's end."], "states": {"about": "All of these are r²SCAN+rVV10's, unless a key names another method. An atom's number is its place in the cell, and a bonded neighbour is any atom within about 1.3 times the sum of the covalent radii, which at a saddle can be a mere contact. Energies count from the surface before the step, with any arriving gas far away. Atoms' moments are Hirshfeld's. Where a molecule has no bound empty level, its LUMO is a state of its box. A d band's centre is taken from 10 eV below the Fermi level to 5 eV above. The dipole is the whole cell's, and is positive where its positive end is on top.", "in_order": [{"state": "the surface before the step", "is": "a minimum", "bonded_neighbours_Å": {"Mo89": "N60 1.99, N85 2.14, N84 2.14"}, "bader_charges_e": {"Mo89": 0.94}, "moments_muB": {"cell": 0.0, "Mo89": 0.01}, "work_function_eV": 3.78, "d_band_centres_from_the_fermi_level_eV": {"Mo89": -0.63}, "cell's_moment_by_method_muB": {"r²SCAN+rVV10": 0.0, "rev-vdW-DF2": 0.0, "RPBE": 0.0}, "dipole_e_Å": 0.29}, {"state": "the arriving gas", "is": "a molecule of XeF₂", "lengths_Å": {"F98–Xe97": 1.99}, "bonded_neighbours_Å": {"Xe97": "F98 1.99, F99 1.99", "F98": "Xe97 1.99"}, "bader_charges_e": {"Xe97": 1.21, "F98": -0.6}, "homo_lumo_gap_eV": {"r²SCAN+rVV10": 4.71}}, {"state": "the path's start", "is": "no minimum, but the point from which DFT's free relaxation began, as the potential's search placed it", "energy_eV": -0.3, "lengths_Å": {"F98–Xe97": 2.12, "Mo89–F98": 3.49}}, {"state": "the path's end", "is": "a minimum", "energy_eV": -4.04, "lengths_Å": {"F98–Xe97": 3.63, "Mo89–F98": 1.9}, "bonded_neighbours_Å": {"Mo89": "F98 1.90, N60 2.12, N84 2.16, N85 2.16", "Xe97": "F99 2.31, Mo94 2.88", "F98": "Mo89 1.90"}, "bader_charges_e": {"Mo89": 1.3, "Xe97": 0.22, "F98": -0.67, "sum over the atoms from the gas": -1.15}, "moments_muB": {"cell": 0.21, "Mo89": 0.01, "Xe97": 0.0, "F98": 0.0}, "work_function_eV": 5.87, "dipole_e_Å": -1.37, "other_bonds_since_the_reactants": "Mo94–Xe97 formed"}]}, "structures": {"about": "Positions in Å of the reacting groups and the atoms that hold them, with the vacuum along +z. The minima and saddles are r²SCAN+rVV10's. The slab is periodic in its plane, so two bonded atoms may be printed a cell apart.", "the path's start": "N60 4.50 10.51 10.09; N84 3.00 9.01 12.36; N85 6.01 12.01 12.36; Mo89 4.50 10.52 12.09; Mo94 1.50 13.52 12.07; Xe97 3.32 11.73 17.41; F98 3.94 11.12 15.48; F99 2.72 12.34 19.29", "the path's end": "N60 4.50 10.51 10.03; N84 2.98 8.99 12.27; N85 6.03 12.04 12.27; Mo89 4.50 10.52 12.16; Mo94 1.53 13.48 12.11; Xe97 1.97 13.06 14.92; F98 4.46 10.56 14.06; F99 2.04 13.01 17.22"}, "notes_on_the_results": {"doubts": ["In r²SCAN+rVV10 this slab is slightly lower with weak magnetic moments, which may be an artefact of the functional.", "The program warned of the electronic state or energy of the path's start (density in vacuum)."]}, "run_times": ["search for the step's paths with the learned potential PET-MAD and D3(BJ) (99 atoms): 1,315 s on 16 vCPUs (AMD EPYC).", "starts for a second search with the learned potential PET-MAD and D3(BJ) (99 atoms): 345 s on 8 vCPUs (AMD EPYC).", "searches for saddles and their ends with a learned potential, and not DFT (99 atoms): 21 s on one shared H100.", "r²SCAN+rVV10 relaxation, with the learned potential PET-MAD choosing the steps (96 atoms): 305 s on 16 vCPUs (AMD EPYC).", "a run of the DFT code that needed more memory (96 atoms): 2,484 s on 16 vCPUs (Intel Xeon).", "r²SCAN+rVV10 single point, with a search for lower electronic states, 7 runs (96 to 99 atoms): 2,103 to 10,370 s each on 32 vCPUs (AMD EPYC, AMD EPYC 9755, Intel Xeon, Intel Xeon 6975P-C).", "r²SCAN+rVV10 relaxation of a molecule in the DFT code, with the learned potential PET-MAD choosing the steps (3 atoms): 23 s on 8 vCPUs (AMD EPYC).", "r²SCAN+rVV10 single point of a molecule in the DFT code, with a search for lower electronic states (3 atoms): 21 s on 8 vCPUs (AMD EPYC).", "r²SCAN+rVV10 search for saddles and their ends in the DFT code, with the learned potential PET-MAD choosing the steps (99 atoms): 6,245 s on 32 vCPUs (Intel Xeon).", "r²SCAN+rVV10 relaxation, with the learned potential PET-MAD choosing the steps, 4 runs (99 atoms): 2,454 to 5,447 s each on 32 vCPUs (AMD EPYC 9755, Intel Xeon 6975P-C).", "rev-vdW-DF2 single point of a molecule in the DFT code, with a search for lower electronic states (3 atoms): 26 s on 8 vCPUs (Intel Xeon).", "RPBE single point of a molecule in the DFT code, with a search for lower electronic states (3 atoms): 15 s on 8 vCPUs (Intel Xeon).", "rev-vdW-DF2 single point, with a search for lower electronic states, 2 runs (96 to 99 atoms): 472 to 519 s each on 32 vCPUs (AMD EPYC 9755, Intel Xeon).", "RPBE single point, with a search for lower electronic states, 2 runs (96 to 99 atoms): 380 to 2,229 s each on 32 vCPUs (AMD EPYC, Intel Xeon).", "r²SCAN+rVV10 force constants by finite differences in the DFT code (99 atoms): 5,346 s on 32 vCPUs (Intel Xeon).", "r²SCAN+rVV10 force constants by finite differences in the DFT code (3 atoms): 111 s on 8 vCPUs (Intel Xeon).", "r²SCAN+rVV10 force constants by finite differences in the DFT code (96 atoms): 2,321 s on 16 vCPUs (AMD EPYC 9755)."]}